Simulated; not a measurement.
{"series": "Al(CH3)2Cl* → Al(CH3)2* + Cl* on CoAl(110)", "what_changes": "the layer that covers the face", "about": "These values are gathered from the members' own records, and the series may have further members that aren't given here. A pair of members is compared in the methods that have both. The methods disagree on it if two put it in opposite orders, each by more than any stated margin, and it's otherwise too close to tell if one is within that margin. Signs are counted likewise. A percentage is null where the mean size is within the margin. Agreement between methods doesn't show that they're right.", "quantities": [{"quantity": "the top above the free molecule, in eV", "methods_and_checks": ["Plane-wave PAW DFT. rev-vdW-DF2 made the structures and vibrations, from starts that learned potentials proposed, and r²SCAN+rVV10, optB88-vdW and RPBE are single points on those structures. optB88-vdW is close kin to rev-vdW-DF2, so their agreement shows little. RPBE has no dispersion, so it binds large fragments too weakly, to the slab and to each other. A star marks what is adsorbed. Energies are electronic, with no zero-point energy unless they say so. PET-MAD ran with D3 dispersion. A covered cell keeps its whole layer, and no barrier to getting through that is counted. Against 15 barriers of small molecules on Ru, Rh, Ir and NiAl, derived from measurements (three are those of functionals that match molecular beams, one of them RPBE), the mean absolute error was 0.41 eV (46% of the mean size) in rev-vdW-DF2, 0.50 (55%) in r²SCAN+rVV10, 0.35 (39%) in optB88-vdW and 0.16 (18%) in RPBE. On average rev-vdW-DF2 put the 7 from the gas 0.56 eV (77%) too low, the 5 splittings on the surface 0.29 eV (31%) too low and the 3 recombinations 0.28 eV (22%) too high. In rev-vdW-DF2, 29 differences between them of over 0.2 eV (0.87 on average) were 58% off, and 86% had the right sign. So rev-vdW-DF2 missed our pass mark (0.2 eV and 25%, with differences under 50% off and 85% right in sign). RPBE met it. Trends between faces are barely tested. No measured case had a halogen, a precursor or a large ligand, or was on Mo or a silicide. That check is of clean faces. Among spectators only two values were checked, water's binding among O on Ru and CO's barrier to burning among O on Rh (with 0.44 of a layer, against the measured 0.5), and the mean absolute error was 0.18 eV (20% of the mean size) in rev-vdW-DF2, 0.33 (37%) in r²SCAN+rVV10, 0.18 (21%) in optB88-vdW and 0.27 (30%) in RPBE. These are too few for a pass."], "members": [{"member": "none", "note": "In DFT a rough band between a minimum of the reactants and one of the products showed no saddle above both, so the top is the highest minimum on it.", "rev-vdW-DF2": -1.55, "r²SCAN+rVV10": -1.72, "optB88-vdW": -1.54, "RPBE": -0.54}, {"member": "CH2CHCH2*, 3 in the cell, or 3.3 a nm²", "note": "On the lowest proposed path DFT found no saddle, and its products relaxed straight back to the reactants. The path may rise further, so the barrier is a lower bound for it. Its own record lists doubts. ", "rev-vdW-DF2": -0.98, "r²SCAN+rVV10": -1.25, "optB88-vdW": -0.94, "RPBE": 0.76}, {"member": "PF3*, 3 in the cell, or 3.3 a nm²", "note": "The saddle's mode hardly changes the reacting Al–Cl distance, so it's mainly another motion, such as a turn, a slide or an approach to the slab. Its own record lists doubts.", "rev-vdW-DF2": -1.13, "r²SCAN+rVV10": -1.38, "optB88-vdW": -1.19, "RPBE": 0.42}, {"member": "CH3*, 6 in the cell, or 6.6 a nm²", "note": "Its own record lists doubts. ", "rev-vdW-DF2": 0.25, "r²SCAN+rVV10": 0.08, "optB88-vdW": 0.21, "RPBE": 2.05}, {"member": "CO*, 6 in the cell, or 6.6 a nm²", "note": "Its own record lists doubts.", "rev-vdW-DF2": -0.39, "r²SCAN+rVV10": -0.62, "optB88-vdW": -0.48, "RPBE": 1.0}, {"member": "Cl*, 6 in the cell, or 6.6 a nm²", "note": "On the lowest proposed path DFT found no saddle, and its products relaxed straight back to the reactants. The path may rise further, so the barrier is a lower bound for it. Its own record lists doubts. ", "rev-vdW-DF2": 0.15, "optB88-vdW": 0.12, "RPBE": 1.69}, {"member": "Al*, 13 in the cell, or 14.3 a nm²", "note": "Its own record lists doubts.", "rev-vdW-DF2": -1.41, "r²SCAN+rVV10": -1.55, "optB88-vdW": -1.44, "RPBE": -0.77}, {"member": "Co*, 16 in the cell, or 17.6 a nm²", "note": "On the lowest proposed path DFT found no saddle, and its start relaxed straight to the products. Its own record lists doubts.", "optB88-vdW": -1.79, "RPBE": -0.41}]}]}